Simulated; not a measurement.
{"formula": "LiSr2Pd4As3", "space_group": "P-4m2", "property": "plasma frequency and Fermi velocity", "method": {"name": "r²SCAN", "program": "The DFT code and BoltzTraP2 26.3.1", "known_error": "In our tests on 28 metals, its plasma frequencies missed the measured ones by 13% in the median and were mostly too high, most of all in the magnets Fe and FeSn, at 1.7 and 2.6 times the measured."}, "notes": ["BoltzTraP2 interpolated the bands from 270 irreducible k-points. The sums over the Fermi surface are at 300 K, without spin–orbit coupling. The plasma frequency is Drude's, unscreened. All electrons are taken to have one mean free path λ, which isn't calculated. Correlations that make electrons heavier are left out."], "structure": {"cell": {"a": 4.351, "c": 10.258}, "sites": [["Li", "1a", 0, 0, 0], ["Sr", "2g", 0, 0.5, 0.251], ["Pd", "1c", 0.5, 0.5, 0.5], ["Pd", "1d", 0, 0, 0.5], ["Pd", "2g", 0, 0.5, 0.8749], ["As", "1b", 0.5, 0.5, 0], ["As", "2g", 0, 0.5, 0.6336]], "relaxed_in": "r²SCAN", "starting_structure": "a calculated one from the Alexandria database"}, "values": {"plasma_frequency_eV": 3.37, "rms_fermi_velocity_1e5_m_per_s": 4.45, "resistivity_times_mean_free_path_1e-16_ohm_m2": 20.4, "lowest_plasma_frequency_eV": 2.72, "highest_plasma_frequency_eV": 3.64, "resistivity_times_mean_free_path_along_best_axis_1e-16_ohm_m2": 16.8, "resistivity_times_mean_free_path_along_worst_axis_1e-16_ohm_m2": 36.4}, "ground_state": {"method": "r²SCAN", "program": "dft", "energy_above_hull_meV_per_atom": 16, "magnetic_order": "none"}, "notes_on_the_results": {"notes": ["The plasma frequency is 3.64 eV in the ab plane and 2.72 along c, with a root mean square of 3.37. On their own k-mesh, these sums have 0.43 states per eV and atom at the Fermi level.", "The resistivity times λ is 16.8 × 10⁻¹⁶ Ω m² in the ab plane and 36.4 along c, with a harmonic mean of 20.4."]}, "run_times": {"this_property": ["r²SCAN single point with band energies (10 atoms, 256 k-points, bands at 50 k-points): 34 s on 4 vCPUs (Intel Xeon).", "r²SCAN single point with band energies, 4 runs (10 atoms, 256 k-points): from 24 s (bands at 115 k-points) to 44 s (bands at 320 k-points) on 16 vCPUs (Intel Xeon), summing to 2.3 min.", "BoltzTraP2, band interpolation and Boltzmann transport, 3 runs (10 atoms, 6 bands): from 3 s (115 irreducible k-points) to 6 s (270 irreducible k-points) on 4 vCPUs (AMD EPYC), summing to 14 s.", "Together these used 39 vCPU-minutes."]}}